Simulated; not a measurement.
{"title": "Co-reactant's ligand exchange, on AlN(10-10), with one NH₂ on each top Al and one H on each top N: first Al(iBu)₃ binds at N–H and loses iBu as isobutane; and in this step NH₃ replaces the grafted group's iBu with NH₂, releasing isobutane", "sort": "co-reactant's ligand exchange", "process": "Steps of this sort occur in a co-reactant's half-cycle of atomic layer deposition. These molecules and this surface are one of many combinations that were calculated for comparison, and need not be a working process.", "equation": "N–Al(iBu)₂* + NH₃ → N–Al(iBu)(NH₂)* + isobutane", "notation": "A star marks what is bound to the surface. The atoms before a grafted atom count the surface's hydrogens that its ligands have taken, and it may be bonded to more. iBu is isobutyl.", "surface": "AlN(10-10), with one NH₂ on each top Al and one H on each top N, carrying the product of N–H* + Al(iBu)₃ → N–Al(iBu)₂* + isobutane. As first prepared, its Al atom was bonded to two NH₂ of the face's own", "molecules": ["Al(iBu)₃, triisobutylaluminium (TIBA)", "NH₃, ammonia", "isobutane"], "series": [{"series": "on several surfaces: first Al(iBu)₃ binds at X–H and loses iBu as isobutane; and in this step NH₃ replaces the grafted group's iBu with NH₂, releasing isobutane", "what_changes": "the surface", "here": "AlN(10-10), with one NH₂ on each top Al and one H on each top N"}, {"series": "on AlN(10-10), with one NH₂ on each top Al and one H on each top N: first AlL₃ binds at N–H and loses L as HL; and in this step NH₃ replaces the grafted group's L with NH₂, releasing HL", "what_changes": "the ligand L", "here": "iBu"}], "method": {"slab": "The slab was cut from the bulk crystal, with 4 bilayers and the same ending on its back. That and the lowest 2 bilayers are held. The best arrangements from annealing with the learned potential PET-MAD-S were at most 0.01 eV lower in DFT. The cell has r²SCAN+rVV10's own lattice constants. For this record DFT relaxed all but the 72 held atoms of the slab's 170 (Al₄₉C₈H₅₃N₆₀), in a periodic cell of 10.56 by 9.95 Å at 118° (0.93 nm²) that is 32.5 Å high. Any DFT that went into making the slab beforehand, as for its lattice constants, was done in our DFT code, another plane-wave PAW code.", "dft": "Plane-wave PAW DFT in VASP 6.6.1, with a cutoff of 500 eV, the Γ point alone, Gaussian smearing of 0.01 eV and a dipole correction. Each gas is one molecule in a box, at the same cutoff. The PAW datasets are VASP's Al, C_GW_new, H_GW and N_GW_new, whose projectors are applied in real space on slabs. Structures were converged on r²SCAN+rVV10's own forces, to 0.03 eV/Å unless a doubt says otherwise, by our optimiser, in which a learned potential only chooses the next point. Each energy is then a single point from a fresh start, with its total moment held at a whole number. Where a closed shell on a slab had orbitals that polarise easily, or a narrow gap, a start with opposed moments was tried too, and a triplet if that won, if the gap was narrow or, in r²SCAN+rVV10, if one atom had filled and empty levels close together. A molecule with a small gap was tried at other total moments. Other methods began from r²SCAN+rVV10's moments, and on a slab kept an open shell's total. The lowest state is given, and that search can miss a lower one. The values in HSE06-D3(BJ), rev-vdW-DF2 and RPBE are such single points on r²SCAN+rVV10's structures, and not those methods' own minima or saddles. RPBE has no dispersion term, so can put a state that dispersion binds, as it does a large adsorbed molecule, far too high. Short launches in RPBE start each run, seed its spins, and print the charges of r²SCAN+rVV10's orbitals, which they then hold still. Their energies and forces, of which VASP can warn, aren't used.", "search": "Paths were searched with the potential PET-MAD (PET-MAD-S 1.6, learned from r²SCAN without spin), with D3(BJ) added. From 8 choices of reacting atoms it relaxed 210 poses with the bonds half made, tried to climb from 32 of them to saddles, and drove the bonds from 20 other starts, and found 29 paths, repeats included. The choices were of these sorts: at the grafted Al, with the molecule's hydrogen going straight to the iBu; at the grafted Al, with the molecule's proton passed on by an NH₂ bonded to one Al; at the grafted Al, with the molecule's proton passed on by an NH₂ bonded to two Al; at the grafted Al, with the molecule's proton passed on by an NH bonded to three Al. A second learned potential made 154 further searches for saddles and relaxed 200 poses of the adsorbed gas. 7 of the lowest paths were then tried in DFT. The record gives one that runs downhill from the gas if there is one, and otherwise the lowest, preferring those without side reactions. Each saddle has a negative curvature in DFT, and was followed down on both sides. A lower path, or another reaction altogether, may exist. Any barrier between the gas and the path's start wasn't searched for in DFT.", "zero_point_terms": "They are harmonic, from the vibrations of 19 atoms at and around the reacting bonds, with all the others held. Each is for r²SCAN+rVV10's own states, and needn't suit a method whose value is between others. None is given for a value whose free molecule isn't wholly among those atoms. DFT's are from central differences of 0.03 Å, which soften the turning of an X–H, so that a free H₂'s or HF's reads up to about 200i cm⁻¹. "}, "known_errors": ["This sort of step missed our check against measurements. Against 4 measured apparent activation energies, of silanes with silica's OH and of water with Al–CH₃, with zero-point terms added, r²SCAN+rVV10 was off by 0.27 eV on average (31% of their mean size), and too low in 2. On the same structures the error was 0.26 eV (30%) in HSE06-D3(BJ), 0.28 eV (33%) in rev-vdW-DF2, 0.48 eV (56%) in RPBE. Of 5 differences over 0.3 eV between those cases, r²SCAN+rVV10 had the right sign in 3, and was off by 0.45 eV (55%) on average. One reference was measured in supercritical CO₂, and one is our slope through two measured rates. No barrier of a metal precursor, or on a nitride, was checked. As a rough test of energies, one molecule's ligand exchanges in r²SCAN+rVV10 released this share of a whole cycle's measured heat, which includes the film's condensation: 72% for Al₂O₃. These checks, and any counts of repeated searches, are from calculations in our DFT code, another code. On our DFT code's structures for 81 cases, VASP's barriers and energies differed from that code's by a mean 0.016 eV in r²SCAN+rVV10 (1.4% of their mean size), by 0.009 eV or less in HSE06-D3(BJ) and RPBE (under 1%), and by 0.031 eV in rev-vdW-DF2 (3%). In the 38 quickest of 64 cases that were repeated whole, r²SCAN+rVV10's values differed by a median 0.013 eV (1%). But three of those searches ended with another path or site, and had values up to fourfold, or 1.5 eV, apart.", "In 97 random steps of this kind, searched with one potential, a second search with twice the tries found a path more than 0.1 eV lower, or one with no barrier, in 16, where barriers averaged 0.9 eV. Three slower ones hadn't ended, and neither search can find a mechanism that wasn't among its routes.", "In our DFT code, a finer k-mesh moved barriers and reaction energies by under 0.01 eV on average (under 1%), and by 0.17 eV at most.", "Energies are electronic ones, extrapolated to no smearing, with no zero-point, thermal or entropy terms and no spin–orbit coupling. They hold for this slab and coverage, and the slab's size wasn't varied for this case."], "reacting_bonds": {"site_and_mechanism": "at the grafted Al, with the molecule's hydrogen going straight to the iBu", "bonds_to_form": ["H172–C148", "Al144–N171"], "bonds_to_break": ["N171–H172", "Al144–C148"]}, "outcome": "Two saddles were found on the path.", "values": [{"quantity": "barrier", "definition": "The energy of saddle 2 less that of the adsorbed complex. It's the path's largest rise from a minimum to a later saddle. The path itself starts 0.22 eV above the latter, and no barrier between those two was calculated.", "eV": {"r²SCAN+rVV10": 1.46, "HSE06-D3(BJ)": 1.57, "rev-vdW-DF2": 1.47, "RPBE": 1.48}, "agreement": "The slab's 3 methods with dispersion span 0.11 eV, or 8% of r²SCAN+rVV10's value.", "zero_point_term_to_add_eV": {"r²SCAN+rVV10": -0.11}}, {"quantity": "saddle's energy from the gas", "definition": "The energy of saddle 2 less that of the reactants apart. It's negative where the saddle lies below the gas's level.", "eV": {"r²SCAN+rVV10": 0.83, "HSE06-D3(BJ)": 0.97, "rev-vdW-DF2": 0.9, "RPBE": 1.44}, "agreement": "The slab's 3 methods with dispersion agree on the sign, and span 0.14 eV, or 17% of r²SCAN+rVV10's value. RPBE, without dispersion, has the same sign as r²SCAN+rVV10.", "zero_point_term_to_add_eV": {"r²SCAN+rVV10": -0.03}}, {"quantity": "reverse barrier", "definition": "The energy of saddle 2 less that of the path's end. It's the largest such rise on the way back from the path's end.", "eV": {"r²SCAN+rVV10": 2.04, "HSE06-D3(BJ)": 2.08, "rev-vdW-DF2": 2.01, "RPBE": 2.19}, "agreement": "The slab's 3 methods with dispersion span 0.07 eV, or 3% of r²SCAN+rVV10's value.", "zero_point_term_to_add_eV": {"r²SCAN+rVV10": -0.11}}, {"quantity": "adsorption energy", "definition": "The energy of the adsorbed complex less that of the reactants apart. It's negative where the gas binds, before it reacts. Only places near the reacting sites were searched.", "eV": {"r²SCAN+rVV10": -0.63, "HSE06-D3(BJ)": -0.6, "rev-vdW-DF2": -0.56, "RPBE": -0.04}, "agreement": "The slab's 3 methods with dispersion agree on the sign, and span 0.07 eV, or 11% of r²SCAN+rVV10's value. RPBE, without dispersion, has the same sign as r²SCAN+rVV10.", "zero_point_term_to_add_eV": {"r²SCAN+rVV10": 0.08}}, {"quantity": "reaction energy", "definition": "The energy of the products apart less that of the reactants apart. It's negative where the step releases energy. The surface after was relaxed from this path's end, and may not be in its lowest form.", "eV": {"r²SCAN+rVV10": -0.78, "HSE06-D3(BJ)": -0.69, "rev-vdW-DF2": -0.72, "RPBE": -1.02}, "agreement": "The slab's 3 methods with dispersion agree on the sign, and span 0.09 eV, or 12% of r²SCAN+rVV10's value. RPBE, without dispersion, has the same sign as r²SCAN+rVV10."}, {"quantity": "reaction energy before anything leaves", "definition": "The energy of the path's end less that of the reactants apart.", "eV": {"r²SCAN+rVV10": -1.21, "HSE06-D3(BJ)": -1.12, "rev-vdW-DF2": -1.1, "RPBE": -0.75}, "agreement": "The slab's 3 methods with dispersion agree on the sign, and span 0.11 eV, or 9% of r²SCAN+rVV10's value. RPBE, without dispersion, has the same sign as r²SCAN+rVV10.", "zero_point_term_to_add_eV": {"r²SCAN+rVV10": 0.09}}, {"quantity": "desorption energy of what leaves", "definition": "The energy of the products apart less that of the path's end. It includes the surface's relaxation afterwards, and no barrier to it was searched for.", "eV": {"r²SCAN+rVV10": 0.43, "HSE06-D3(BJ)": 0.43, "rev-vdW-DF2": 0.39, "RPBE": -0.27}, "agreement": "The slab's 3 methods with dispersion agree on the sign, and span 0.04 eV, or 9% of r²SCAN+rVV10's value. RPBE, without dispersion, has the opposite sign to r²SCAN+rVV10."}], "rate_constants": {"about": "log₁₀ of rates in s⁻¹ over one saddle at one site, by harmonic transition-state theory. Each takes its method's energies, and r²SCAN+rVV10's quantum vibrations of the atoms that the zero-point terms cover, with those under 50 cm⁻¹ raised to that. The spread is that of the methods with dispersion. It isn't the whole error, since tunnelling, other paths, anharmonic motion and the other atoms' entropy are left out. None is given where a barrier is too low for the theory, or from a molecule that the method binds by under 3kT. They haven't been checked against measurements, and aren't rates of growth or etching.", "tables": [{"of": "From the gas over saddle 2. It's for a free site and an ideal gas at 1 Torr, and holds while adsorbed molecules mostly desorb again. None is given where they would mostly fill the site.", "rates": [{"celsius": 100, "log10_per_second": {"r²SCAN+rVV10": -8.8, "HSE06-D3(BJ)": -10.6, "rev-vdW-DF2": -9.7, "RPBE": -16.9}, "spread_in_decades": 1.8}, {"celsius": 200, "log10_per_second": {"r²SCAN+rVV10": -6.5, "HSE06-D3(BJ)": -7.9, "rev-vdW-DF2": -7.3, "RPBE": -12.9}, "spread_in_decades": 1.4}, {"celsius": 300, "log10_per_second": {"r²SCAN+rVV10": -5.0, "HSE06-D3(BJ)": -6.2, "rev-vdW-DF2": -5.6, "RPBE": -10.3}, "spread_in_decades": 1.2}, {"celsius": 400, "log10_per_second": {"r²SCAN+rVV10": -3.9, "HSE06-D3(BJ)": -4.9, "rev-vdW-DF2": -4.4, "RPBE": -8.4}, "spread_in_decades": 1.0}]}, {"of": "From the adsorbed complex over saddle 2. The molecule can desorb instead, so this doesn't rank gases by how readily they react.", "rates": [{"celsius": 100, "log10_per_second": {"r²SCAN+rVV10": -6.1, "HSE06-D3(BJ)": -7.6, "rev-vdW-DF2": -6.2, "RPBE": null}, "spread_in_decades": 1.5}, {"celsius": 200, "log10_per_second": {"r²SCAN+rVV10": -2.2, "HSE06-D3(BJ)": -3.4, "rev-vdW-DF2": -2.3, "RPBE": null}, "spread_in_decades": 1.2}, {"celsius": 300, "log10_per_second": {"r²SCAN+rVV10": 0.3, "HSE06-D3(BJ)": -0.7, "rev-vdW-DF2": 0.2, "RPBE": null}, "spread_in_decades": 1.0}, {"celsius": 400, "log10_per_second": {"r²SCAN+rVV10": 2.0, "HSE06-D3(BJ)": 1.2, "rev-vdW-DF2": 2.0, "RPBE": null}, "spread_in_decades": 0.8}]}, {"of": "Backwards from the path's end over saddle 2. The molecule can desorb instead, so this doesn't rank gases by how readily they react.", "rates": [{"celsius": 100, "log10_per_second": {"r²SCAN+rVV10": -13.8, "HSE06-D3(BJ)": -14.4, "rev-vdW-DF2": -13.4, "RPBE": null}, "spread_in_decades": 1.0}, {"celsius": 200, "log10_per_second": {"r²SCAN+rVV10": -8.3, "HSE06-D3(BJ)": -8.7, "rev-vdW-DF2": -7.9, "RPBE": null}, "spread_in_decades": 0.8}, {"celsius": 300, "log10_per_second": {"r²SCAN+rVV10": -4.7, "HSE06-D3(BJ)": -5.1, "rev-vdW-DF2": -4.4, "RPBE": null}, "spread_in_decades": 0.7}, {"celsius": 400, "log10_per_second": {"r²SCAN+rVV10": -2.2, "HSE06-D3(BJ)": -2.5, "rev-vdW-DF2": -1.9, "RPBE": null}, "spread_in_decades": 0.6}]}]}, "notes": ["The search met a form of the surface 0.03 eV below the one that it began from, and energies count from the lower. A state that doesn't share that form may be too high by about as much.", "A separate search over sites and conformers found no product of this equation alone that lies more than 0.05 eV below this path's.", "HSE06-D3(BJ)'s exact exchange is on VASP's coarser grid (PRECFOCK = Fast). "], "states": {"about": "All of these are r²SCAN+rVV10's, unless a key names another method. An atom's number is its place in the cell, and a bonded neighbour is any atom within about 1.3 times the sum of the covalent radii, which at a saddle can be a mere contact. Energies count from the surface before the step, with any arriving gas far away. An imaginary wavenumber is from DFT's curvature along a direction that the optimiser's model gave, so its size is roughly a lower limit. Stiff vibrations are the harmonic ones above 1300 cm⁻¹, of the atoms around the reacting bonds alone. A slab's gap and edges are those of the whole thin slab at its k-points, surface states and underside included, so they aren't the material's own. Where a molecule has no bound empty level, its LUMO is a state of its box. The dipole is the whole cell's, and is positive where its positive end is on top. Bader's charges are from VASP's smooth valence density, in basins that critic2 found, and in tests lay up to 0.23 e from those of our DFT code (about 6% of Si's, and 10% of H's). ", "in_order": [{"state": "the surface before the step", "is": "a minimum", "lengths_Å": {"Al144–C148": 1.98}, "bonded_neighbours_Å": {"Al144": "N103 1.91, N109 1.97, C148 1.98, C161 1.99", "C148": "H156 1.10, H157 1.11, C146 1.54, Al144 1.98"}, "bader_charges_e": {"Al144": 2.33, "C148": -0.61}, "gap_eV": {"r²SCAN+rVV10": 3.85, "HSE06-D3(BJ)": 4.67}, "band_edges_from_the_vacuum_eV": {"r²SCAN+rVV10": {"highest_filled": -5.37, "lowest_empty": -1.51}, "HSE06-D3(BJ)": {"highest_filled": -5.95, "lowest_empty": -1.28}}, "dipole_e_Å": -0.07}, {"state": "the arriving gas", "is": "a molecule of NH₃", "lengths_Å": {"N171–H172": 1.01}, "stiff_vibrations_per_cm": [1663, 1665, 3449, 3570, 3574], "bonded_neighbours_Å": {"N171": "H173 1.01, H172 1.01, H174 1.01", "H172": "N171 1.01"}, "bader_charges_e": {"N171": -1.23, "H172": 0.41}, "homo_lumo_gap_eV": {"r²SCAN+rVV10": 6.21, "HSE06-D3(BJ)": 6.75}}, {"state": "the adsorbed complex", "is": "a minimum off the path, the lowest that was found with the gas whole, which may lie at another site", "energy_eV": -0.63, "lengths_Å": {"N171–H172": 1.02, "N171–H111": 2.02, "H174–N112": 2.18}, "bonded_neighbours_Å": {"H111": "N109 1.04", "N112": "H114 1.02, H113 1.02, Al90 1.84", "N171": "H173 1.02, H172 1.02, H174 1.03", "H172": "N171 1.02", "H174": "N171 1.03"}, "bader_charges_e": {"H111": 0.47, "N112": -1.61, "N171": -1.3, "H172": 0.44, "H174": 0.46, "sum over the atoms from the gas": 0.01}, "gap_eV": {"r²SCAN+rVV10": 3.91, "HSE06-D3(BJ)": 4.69}, "dipole_e_Å": 0.03}, {"state": "the path's start", "is": "a minimum", "energy_eV": -0.4, "lengths_Å": {"H172–C148": 3.68, "Al144–N171": 3.9, "N171–H172": 1.02, "Al144–C148": 1.99}}, {"state": "saddle 1", "is": "a saddle", "energy_eV": 0.02, "lengths_Å": {"H172–C148": 3.33, "Al144–N171": 2.8, "N171–H172": 1.01, "Al144–C148": 2.0}, "angles_deg": {"N171–H172–C148": 79, "Al144–C148–H172": 71, "H172–N171–Al144": 109, "C148–Al144–N171": 85}, "bonded_neighbours_Å": {"Al144": "N103 1.96, N109 1.99, C161 1.99, C148 2.00", "C148": "H156 1.10, H157 1.11, C146 1.53, Al144 2.00", "N171": "H172 1.01, H173 1.02, H174 1.03", "H172": "N171 1.01"}, "bader_charges_e": {"Al144": 2.34, "C148": -0.58, "N171": -1.32, "H172": 0.44}, "gap_eV": {"r²SCAN+rVV10": 3.84, "HSE06-D3(BJ)": 4.63}, "dipole_e_Å": 0.0}, {"state": "intermediate 1", "is": "a minimum", "energy_eV": -0.1, "lengths_Å": {"H172–C148": 2.9, "Al144–N171": 2.16, "N171–H172": 1.02, "Al144–C148": 2.05}}, {"state": "saddle 2", "is": "a saddle", "energy_eV": 0.83, "lengths_Å": {"H172–C148": 1.51, "Al144–N171": 1.95, "N171–H172": 1.22, "Al144–C148": 2.46}, "angles_deg": {"N171–H172–C148": 163, "Al144–C148–H172": 52, "H172–N171–Al144": 71, "C148–Al144–N171": 75}, "imaginary_wavenumber_per_cm": 1159, "bonded_neighbours_Å": {"Al144": "H172 1.93, N103 1.93, N171 1.95, N109 2.02, C161 1.98, C148 2.46", "C148": "H157 1.10, H156 1.11, C146 1.54, Al144 2.46", "N171": "H173 1.02, H174 1.03, H172 1.22, Al144 1.95", "H172": "N171 1.22, Al144 1.93"}, "bader_charges_e": {"Al144": 2.39, "C148": -0.39, "N171": -1.54, "H172": 0.41}, "gap_eV": {"r²SCAN+rVV10": 3.5, "HSE06-D3(BJ)": 4.26}, "dipole_e_Å": -0.04}, {"state": "the path's end", "is": "a minimum", "energy_eV": -1.21, "lengths_Å": {"H172–C148": 1.09, "Al144–N171": 1.82, "N171–H172": 2.85, "Al144–C148": 4.28}, "bonded_neighbours_Å": {"Al144": "N171 1.82, N103 1.91, N109 1.95, C161 1.98", "C148": "H172 1.09, H156 1.10, H157 1.10, C146 1.53", "N171": "H173 1.01, H174 1.02, Al144 1.82", "H172": "C148 1.09"}, "bader_charges_e": {"Al144": 2.38, "C148": 0.03, "N171": -1.66, "H172": 0.0}, "gap_eV": {"r²SCAN+rVV10": 3.84, "HSE06-D3(BJ)": 4.71}, "dipole_e_Å": 0.03}, {"state": "the surface after the step", "is": "a minimum", "lengths_Å": {"Al144–N171": 1.82}, "bonded_neighbours_Å": {"Al144": "N171 1.82, N103 1.91, N109 1.95, C161 1.98", "N171": "H173 1.01, H174 1.02, Al144 1.82"}, "bader_charges_e": {"Al144": 2.38, "N171": -1.65}, "gap_eV": {"r²SCAN+rVV10": 3.79, "HSE06-D3(BJ)": 4.6}, "band_edges_from_the_vacuum_eV": {"r²SCAN+rVV10": {"highest_filled": -5.13, "lowest_empty": -1.34}, "HSE06-D3(BJ)": {"highest_filled": -5.76, "lowest_empty": -1.15}}, "dipole_e_Å": 0.04}, {"state": "the leaving gas", "is": "a molecule of C₄H₁₀", "lengths_Å": {"H172–C148": 1.1}, "stiff_vibrations_per_cm": [1331, 1391, 1484, 1486, 2992, 3010, 3081, 3092], "bonded_neighbours_Å": {"C148": "H156 1.09, H157 1.09, H172 1.10, C146 1.53", "H172": "C148 1.10"}, "bader_charges_e": {"C148": 0.01, "H172": -0.03}, "homo_lumo_gap_eV": {"r²SCAN+rVV10": 7.72, "HSE06-D3(BJ)": 8.12}}]}, "structures": {"about": "Positions in Å of the reacting groups and the atoms that hold them, with the vacuum along +z. The slab is periodic in its plane, so two bonded atoms may be printed a cell apart. The minima and saddles are r²SCAN+rVV10's.", "the path's start": "N103 1.03 8.11 19.22; N109 3.45 9.94 19.36; Al144 2.11 9.04 20.49; C145 1.85 11.08 23.38; C146 0.85 11.36 22.26; C147 -0.49 11.78 22.86; C148 0.69 10.15 21.33; H149 2.83 10.79 22.99; H150 1.98 11.95 24.03; H151 1.50 10.25 24.00; H152 1.22 12.20 21.66; H153 -0.40 12.66 23.50; H154 -1.23 11.99 22.08; H155 -0.90 10.96 23.48; H156 -0.04 10.41 20.55; H157 0.17 9.36 21.91; C161 3.16 7.74 21.59; N171 3.72 12.58 20.77; H172 3.48 12.52 21.76; H173 4.61 13.07 20.72; H174 3.00 13.15 20.32", "saddle 1": "N103 1.02 8.21 19.27; N109 3.34 9.85 19.33; Al144 1.85 9.42 20.58; C145 0.58 10.82 23.57; C146 -0.17 11.18 22.28; C147 -1.66 11.31 22.60; C148 0.09 10.15 21.18; H149 1.65 10.71 23.40; H150 0.42 11.57 24.35; H151 0.22 9.86 23.95; H152 0.19 12.16 21.94; H153 -1.85 12.06 23.38; H154 -2.24 11.60 21.72; H155 -2.05 10.35 22.96; H156 -0.57 10.37 20.32; H157 -0.33 9.19 21.55; C161 2.72 8.27 21.96; N171 2.84 11.94 21.26; H172 2.52 12.19 22.20; H173 3.84 12.15 21.23; H174 2.38 12.59 20.62", "saddle 2": "N103 0.96 8.31 19.27; N109 3.38 9.80 19.34; Al144 1.77 9.52 20.54; C145 -0.46 10.40 23.71; C146 -1.25 10.56 22.42; C147 -2.69 10.09 22.62; C148 -0.55 9.82 21.27; H149 0.57 10.76 23.60; H150 -0.91 10.95 24.54; H151 -0.41 9.34 23.99; H152 -1.29 11.64 22.18; H153 -3.20 10.63 23.43; H154 -3.28 10.22 21.71; H155 -2.71 9.02 22.87; H156 -1.20 9.85 20.37; H157 -0.50 8.76 21.55; C161 2.45 8.40 22.04; N171 1.61 11.41 20.95; H172 0.54 10.86 21.17; H173 2.10 11.74 21.78; H174 1.54 12.20 20.30", "the path's end": "N103 0.96 8.25 19.26; N109 3.43 9.88 19.35; Al144 1.86 9.46 20.43; C145 -1.18 10.82 23.80; C146 -2.15 10.87 22.62; C147 -3.55 11.26 23.09; C148 -2.17 9.55 21.87; H149 -0.17 10.53 23.48; H150 -1.11 11.78 24.30; H151 -1.51 10.08 24.53; H152 -1.81 11.65 21.92; H153 -3.54 12.21 23.63; H154 -4.24 11.35 22.24; H155 -3.95 10.49 23.77; H156 -2.84 9.61 21.00; H157 -2.53 8.74 22.52; C161 2.41 8.38 21.99; N171 0.89 11.00 20.55; H172 -1.18 9.28 21.50; H173 0.38 11.19 21.40; H174 1.25 11.89 20.22"}, "run_times": ["search for the lowest product with the learned potential PET-MAD and D3(BJ), 2 runs (174 to 184 atoms): 652 to 1,320 s each on 16 vCPUs (AMD EPYC).", "first guesses at the step's saddles with the learned potential PET-MAD and D3(BJ), 2 runs (174 to 184 atoms): 1,136 to 1,277 s each on 16 vCPUs (AMD EPYC).", "relaxations with a learned potential, and not DFT, 3 runs (160 to 174 atoms): 48 to 84 s each on one shared H100.", "checks of the proposed structures with the learned potential PET-MAD and D3(BJ), 3 runs (174 to 184 atoms): 73 to 1,813 s each on 8 vCPUs (AMD EPYC).", "r²SCAN+rVV10 relaxation in VASP, with the learned potential PET-MAD choosing the steps, 16 runs (144 to 174 atoms): 235 to 1,000 s each on 32 vCPUs (AMD EPYC, Intel Xeon).", "r²SCAN+rVV10 single point in VASP, after a rough start in RPBE, 21 runs (144 to 174 atoms): 190 to 699 s each on 32 vCPUs (AMD EPYC, Intel Xeon).", "r²SCAN+rVV10 relaxation of a molecule in VASP, with the learned potential PET-MAD choosing the steps, 6 runs (4 to 40 atoms): 126 to 8,448 s each on 8 vCPUs (AMD EPYC).", "r²SCAN+rVV10 single point of a molecule in VASP, after a rough start in RPBE, 4 runs (4 to 40 atoms): 89 to 541 s each on 8 vCPUs (AMD EPYC).", "search for the step's paths with the learned potential PET-MAD and D3(BJ) (174 atoms): 8,360 s on 16 vCPUs (AMD EPYC).", "searches for saddles and their ends with a learned potential, and not DFT, 3 runs (174 atoms): 33 to 529 s each on one shared H100.", "turning groups about their bonds, with no energies: 6 s on 4 vCPUs (Intel Xeon).", "r²SCAN+rVV10 search for saddles and their ends in VASP, with the learned potential PET-MAD choosing the steps (174 atoms): 9,350 s on 32 vCPUs (AMD EPYC).", "relaxations with the learned potential PET-MAD and D3(BJ) (160 atoms): 92 s on 16 vCPUs (AMD EPYC).", "rev-vdW-DF2 single point of a molecule in VASP, after a rough start in RPBE, 2 runs (4 to 14 atoms): 33 to 51 s each on 8 vCPUs (AMD EPYC, Intel Xeon).", "RPBE single point of a molecule in VASP, after a rough start in RPBE, 2 runs (4 to 14 atoms): 15 to 45 s each on 8 vCPUs (AMD EPYC, Intel Xeon).", "HSE06-D3(BJ) single point of a molecule in VASP, after a rough start in RPBE, 2 runs (4 to 14 atoms): 26 to 71 s each on 8 vCPUs (AMD EPYC, Intel Xeon).", "rev-vdW-DF2 single point in VASP, after a rough start in RPBE, 6 runs (160 to 174 atoms): 139 to 186 s each on 16 vCPUs (AMD EPYC, Intel Xeon).", "RPBE single point in VASP, after a rough start in RPBE, 6 runs (160 to 174 atoms): 131 to 172 s each on 16 vCPUs (AMD EPYC, Intel Xeon).", "HSE06-D3(BJ) single point in VASP, after a rough start in RPBE, 6 runs (160 to 174 atoms): 447 to 661 s each on 32 vCPUs (AMD EPYC, Intel Xeon).", "r²SCAN+rVV10 force constants by finite differences in VASP, 6 runs (160 to 174 atoms): 5,790 to 20,469 s each on 32 vCPUs (AMD EPYC, Intel Xeon).", "r²SCAN+rVV10 force constants by finite differences in VASP, 2 runs (4 to 14 atoms): 578 to 1,888 s each on 8 vCPUs (AMD EPYC, Intel Xeon)."]}